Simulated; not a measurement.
{"formula": "UPtSn", "space_group": "P-62m", "property": "magnetic ground state among collinear orders", "method": {"name": "r²SCAN", "program": "dft", "known_error": "On compounds of Ce, Yb and the actinides in our tests, it told rightly whether a magnet has a net moment or is an antiferromagnet in 29 of 41, and gave moments to 30 of 43 that have no magnetic order."}, "notes": ["The moments are spins alone, and a site's is that within a sphere whose radius is about 0.4 of its atom's shortest bond.", "The values with spin–orbit coupling rest on a further run, with no atom moved and the spins started along c. All the others leave it out. A small change in an actinide's spin doesn't show that the coupling matters little.", "A partly filled 5f shell has several states in r²SCAN, and a calculation can end in one that is up to 0.1 eV per atom above the lowest, with another gap and another ranking of the magnetic orders. In our tests, r²SCAN's volumes for metals with moments on uranium ran from 4% too small to 7% too large.", "The moments on uranium are the spins alone, without the orbital moment, which opposes the spin and is usually as large or larger. The real moments on uranium, and their order, may be quite different, and in many such metals they vanish.", "DFT can miss strong correlation in the 5f bands of uranium, so the real states at the Fermi level may be quite different.", "r²SCAN can give a metal moments that are too large, or that the real one lacks, and can choose the wrong order."], "caution": "Some of these results are doubtful; see the notes after them.", "structure": {"cell": {"a": 7.549, "c": 4.129}, "sites": [["U", "3f", 0.4081, 0, 0], ["Pt", "1a", 0, 0, 0], ["Pt", "2d", "1/3", "2/3", 0.5], ["Sn", "3g", 0.7468, 0, 0.5]], "relaxed_in": "r²SCAN", "starting_structure": "a calculated one from the Materials Project"}, "values": {"magnetic_order": "antiferromagnetic", "kind_of_order_is_decided_in_this_method": true, "net_moment_μB_per_formula_unit": 0.0, "site_moments_μB": {"U": [2.52, -2.52]}, "with_spin_orbit": {"sizes_of_spin_moments_μB": {"U": 2.33}}, "without_it_on_the_same_k_points": {"sizes_of_spin_moments_μB": {"U": 2.52}}, "list_of_orders": [{"order": "parallel spins", "energy_meV_per_magnetic_atom": 0}, {"order": "the ground state's order (spins opposed in 2/3 of the U–U pairs at 3.94 Å, all at 4.15 Å and 2/3 at 5.35 Å)", "energy_meV_per_magnetic_atom": 0.8}, {"order": "spins opposed in 2/3 of the U–U pairs at 3.94 Å, all at 4.15 Å and none at 5.35 Å", "energy_meV_per_magnetic_atom": 3.5}, {"order": "spins opposed in none of the U–U pairs at 3.94 Å, half at 4.15 Å and none at 5.35 Å", "energy_meV_per_magnetic_atom": 4.3}]}, "ground_state": {"method": "r²SCAN", "program": "dft", "energy_above_hull_meV_per_atom": 16}, "notes_on_the_results": {"notes": ["By their coarse meshes of k-points, the list's energies can be several meV off.", "The crystal lies 16 meV per atom above another structure of this formula, a measured one (COD 1522661) in space group F-43m.", "Spins are opposed in 2/3 of the U–U pairs at 3.96 Å and in all at 4.13 Å.", "This is the lowest state found from ten collinear starts. The list's distances and energies, per U, are from rougher runs with fewer k-points, on the structure relaxed from parallel spins. With the two compared states relaxed and with the full k-points, this state lies 8.3 meV per U below parallel spins. The list leaves out further states, from +6.4 up.", "In its magnetic order, a distortion shifts atoms by up to 0.04 Å, which is averaged out in the structure that is given.", "Spin–orbit coupling takes the ground state's density of states at the Fermi level from 0.52 to 0.70 per eV per atom. So large a change may come from a sharp peak, and is then unreliable."]}}